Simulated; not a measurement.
{"formula": "Sc8CoPt2", "space_group": "C2/m", "property": "magnetic ordering temperature, exchange couplings and magnons", "method": {"name": "r²SCAN linear response, with a classical Monte Carlo", "program": "The DFT code and UppASD 6.0.2"}, "notes": ["The spins are turned slightly, with all the electrons free to relax, and the energy is mapped on E = −Σ J e·e over pairs of unit vectors, so a positive J favours parallel spins.", "The Curie–Weiss temperature is much rougher than an ordering temperature, and can have the wrong sign where couplings compete.", "A coupling's neighbours are the number of such pairs that an atom of its first site has, on average.", "An element's sites are numbered as they come in the structure.", "The values leave out spin–orbit coupling.", "The remaining notes are on the crystal's structure and ground state.", "r²SCAN puts the magnetic metals Cr, Fe and Co too low in energy beside many of their compounds, so one that has been made can seem unstable, most of all where that element is among its competing phases.", "r²SCAN can give a metal moments that are too large, or that the real one lacks, and can choose the wrong order."], "caution": "Some of these results are doubtful; see the notes after them.", "values": {"curie_temperature_K": 79, "mean_field_temperature_K": 102, "curie_weiss_temperature_K": 102, "model_keeps_the_order": true, "magnon_bandwidth_meV": 84, "mean_spins_by_hirshfeld_partitioning_μB": {"Co": 1.08}, "chief_couplings": [{"pair": "Co–Co", "distance_Å": 4.69, "neighbours": 2, "J_meV": -0.72}, {"pair": "Co–Co", "distance_Å": 6.35, "neighbours": 2, "J_meV": 6.15}, {"pair": "Co–Co", "distance_Å": 7.89, "neighbours": 4, "J_meV": 1.06}, {"pair": "Co–Co", "distance_Å": 8.27, "neighbours": 4, "J_meV": 0.59}, {"pair": "Co–Co", "distance_Å": 8.69, "neighbours": 4, "J_meV": 0.97}, {"pair": "Co–Co", "distance_Å": 11.92, "neighbours": 4, "J_meV": 0.61}]}, "structure": {"cell": {"a": 15.87, "b": 4.69, "c": 6.348, "beta": 109.28}, "sites": [["Sc", "4i", 0.0976, 0, 0.4406], ["Sc", "4i", 0.163, 0, 0.9561], ["Sc", "4i", 0.3015, 0, 0.7081], ["Sc", "4i", 0.4726, 0, 0.2087], ["Co", "2a", 0, 0, 0], ["Pt", "4i", 0.3181, 0, 0.3064]], "relaxed_in": "r²SCAN", "starting_structure": "a guess, made by putting other elements into another crystal's structure, and relaxing or resizing it with learned potentials"}, "ground_state": {"method": "r²SCAN", "program": "dft", "energy_above_hull_meV_per_atom": 5, "magnetic_order": "ferrimagnetic"}, "notes_on_the_results": {"notes": ["In this calculation it is a metal. The moments on Sc2 (0.17 μB), Sc3 (0.12 μB) and Sc4 (0.16 μB) count as induced, and not as spins. Induced moments are by Hirshfeld's partitioning. The spins of Co are given the atoms' own moments, by Hirshfeld's partitioning, since the DFT code's figure for the moment that turns with each is much smaller, or of the other sign. The magnons depend on that choice, and are rough.", "All of one atom's couplings add up to: Co +26.3 meV. The model fades them out between 12 and 24 Å, and each sum is of the faded ones, though the chief couplings are given whole.", "In the model this order is stable against every small turn, so no spiral, canting or other order lies lower.", "Moments this small change their size as they turn, which the model leaves out, so the temperatures may be wrong by a factor of two or more.", "The magnons are from linear spin-wave theory without anisotropy, and the stiffness D of ħω = Dq² is 4040 meV Å², the geometric mean of three principal values that run from 1000 to 12000. That is an exchange stiffness A of 0.76 pJ/m. The stiffness is for the crystal's own net moment, which is 0.10 times the sum of the model's spins. With the two so far apart, neither stiffness is given as a value. The higher magnons would be broadened by the electrons' spin flips. The model holds these small moments at a fixed size, so its magnons may be far off.", "The response is on a k-mesh of 450 points, with a smearing of 0.1 eV.", "A metal's distant couplings converge slowly. In our test on 142 metals of up to 16 atoms, by the force theorem, a k-mesh 1.5 times as fine, with the couplings faded out by 36 Å, changed the mean-field temperature by a median 1%. It changed those stiffnesses and magnon speeds that we would give as values by a median 3%, and one in ten by over 14%, and it reversed the order's stability against small turns in 9 of the metals."]}, "run_times": {"this_property": ["r²SCAN single point (11 atoms, 72 k-points, spin-polarised, light settings): 19 s on 4 vCPUs (AMD EPYC).", "r²SCAN single point with exchange couplings (11 atoms, 450 k-points, spin-polarised): 24 min on 16 vCPUs (Intel Xeon).", "UppASD, classical Heisenberg Monte Carlo temperature scan with the model's ground state and spin waves (1 spin and 128 couplings per cell, supercells of some thousands of spins): 2.2 min on 2 vCPUs (AMD EPYC).", "Together these used 6.5 vCPU-hours."]}}